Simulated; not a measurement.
{"formula": "MnB2O4", "space_group": "C2/c", "property": "refractive index and optical absorption", "method": {"name": "r²SCAN+U by independent particles, moved to HSE06's gap, without excitons, local fields, phonons or spin–orbit coupling", "program": "dft", "known_error": "We have no test on magnets, and in our tests on 54 other crystals with direct gaps over 1.2 eV, it missed the refractive index measured below the gap by 3% on average."}, "notes": ["In a magnet one shift for all transitions is crude, and those within an ion's own shell, which colour many such crystals, are missing.", "The onsets share the error of HSE06's gap. We have no test on such salts of divalent manganese, and in our tests on ten ionic halides without moments, to which it gave 4 to 6 eV, HSE06 was 1.1 to 2.6 eV narrower than the measured band gap.", "The remaining notes are on the crystal's structure and ground state.", "In our tests on oxides of divalent Mn or Ni, the gap in r²SCAN with a U was mostly too narrow, by up to 1.8 eV.", "r²SCAN+U can choose the wrong magnetic order, or give one to a crystal that really has none."], "caution": "The crystal's structure or ground state is in some doubt; see the notes after the results.", "values": {"refractive_index_at_long_wavelengths": 1.75, "electronic_permittivity": 3.06, "refractive_index_at_589_nm": 1.77, "refractive_index_at_589_nm_by_polarisation": {"along c": 1.75, "perpendicular to the bc plane": 1.77, "along b": 1.78}, "birefringence_at_long_wavelengths": 0.025, "birefringence_at_589_nm": 0.027, "abbe_number": 73, "onset_of_direct_absorption_at_1_per_μm_eV": 6.04, "onset_above_band_gap_eV": 0.16, "onset_of_direct_absorption_at_10_per_μm_eV": 7.26, "direct_absorption_at_589_nm_per_μm": 0, "efficiency_of_an_ideal_solar_cell_0.5_μm_thick_by_direct_absorption_percent": 0.0}, "structure": {"cell": {"a": 9.625, "b": 5.806, "c": 4.451, "beta": 108.15}, "sites": [["Mn", "4e", 0, 0.1756, 0.25], ["B", "8f", 0.1921, 0.392, 0.886], ["O", "8f", 0.145, 0.422, 0.5471], ["O", "8f", 0.1466, 0.1574, 0.971]], "relaxed_in": "r²SCAN+U (U = 1.7 eV on Mn)", "starting_structure": "a calculated one from the Open Quantum Materials Database"}, "ground_state": {"method": "r²SCAN+U", "program": "dft", "energy_above_hull_meV_per_atom": 27, "magnetic_order": "antiferromagnetic"}, "notes_on_the_results": {"notes": ["Every transition is moved up by 1.14 eV, which makes the least direct gap 5.89 eV, as in HSE06. That is also its band gap, to within 0.02 eV.", "The transition across r²SCAN+U's least direct gap is weak: its Kane energy 2|p|²/m is 0.03 eV, as a mean over polarisations. No transition at that point up to 3.0 eV higher has a mean Kane energy of 1 eV.", "Some polarisation reaches 1 per μm at 5.95 eV, and at 6.14 eV all of them do, a spread of 0.18 eV. The first polarisation lies along b and the last at 35° from a, 90° apart.", "Up to 13 eV, the mean ε₂, smoothed by 0.1 eV, has a peak of 0.36 at 6.3 eV.", "The remaining notes are on the crystal's structure and ground state.", "Another structure of this formula, one from the Materials Project in space group P2_1/c, lies 7 meV per atom below the crystal."]}, "run_times": {"this_property": ["HSE06 single point with band energies (28 atoms, 24 k-points, bands at 5 k-points, spin-polarised): 24 s on 16 vCPUs (AMD EPYC).", "r²SCAN+U single point with independent-particle optics (28 atoms, 160 k-points, 40-point k-mesh for the optics, 173 bands, k·p interpolation between the k-points, spin-polarised): 58 s on 16 vCPUs (Intel Xeon).", "r²SCAN+U single point with independent-particle optics (28 atoms, 160 k-points, 1 k-point for the optics, 64 empty bands, spin-polarised): 84 s on 16 vCPUs (Intel Xeon).", "Together these used 44 vCPU-minutes."]}}